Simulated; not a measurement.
{"formula": "CdSe", "space_group": "P6_3mc", "property": "a dopant's or impurity's charge states, levels and formation energy", "of": {"defect": "interstitial P"}, "series": ["Guests between the atoms in CdSe (P6_3mc)", "P between the atoms in different crystals"], "results": {"r²SCAN+rVV10": {"method": {"name": "r²SCAN+rVV10 supercell at one k-point, searched from several starting structures in PBEsol, corrected for its size, and set against HSE06's band edges", "program": "VASP 6.6.1 for the supercells and the alignment of the band edges, and our DFT code for the host's permittivities, gap in HSE06 and competing phases, with our own scripts for the search, the relaxations and the size correction", "known_error": "As it's run here, against 10 measured levels of interstitials (all in Si or Ge), this method was 0.08 eV off on average, or 7% of the gap (18% at worst), where guessing mid-gap is 27% off. Any that it didn't find in the gap (2) count as at its edge. That passed our mark. The tests of the method as it's run here weren't blind: the calculation, and our rules for which values count, were refined after results on those cases had been seen, though nothing was fitted to them. Formation energies were checked only for 8 interstitial 3d metals in Si, and were 0.43 eV (16%) from measured ones on average, and mostly too low.", "formation_energies": "They are VASP's, and aren't shifted to our DFT code's, since no repeat in that code gave one. Only one of the host's elements is set by our DFT code's formation energy of the host. VASP's PAW files here are lighter, and on 247 binary compounds such files' formation energies differed from our DFT code's by 2% on average, but by up to 0.6 eV an ion in oxides."}, "values": {"stable_charges": null, "transition_levels": null, "formation_energy_with_fermi_level_at_valence_band_top_eV": null, "formation_energy_with_fermi_level_in_mid_gap_eV": null}}, "HSE06": {"method": {"name": "HSE06 supercell at one k-point, with the atoms relaxed from where r²SCAN+rVV10 left them after a search in PBEsol, and corrected for its size", "program": "Our DFT code, after the semilocal runs in VASP 6.6.1, with our own scripts for the search, the relaxations and the size correction", "known_error": "As it's run here, against 9 measured levels of interstitials (all in Si or Ge), this method was 0.13 eV off on average, or 12% of the gap (28% at worst), where guessing mid-gap is 26% off. Any that it didn't find in the gap (2) count as at its edge. That missed our pass mark, since it lacked over a fifth of the levels. It gave no value for 1 more. The tests of the method as it's run here weren't blind: the calculation, and our rules for which values count, were refined after results on those cases had been seen, though nothing was fitted to them."}, "values": {"stable_charges": null, "transition_levels": null}}, "DD-RSH-CAM": {"method": {"name": "DD-RSH-CAM supercell at one k-point, with the atoms relaxed from where r²SCAN+rVV10 left them after a search in PBEsol, and corrected for its size", "program": "Our DFT code, after the semilocal runs in VASP 6.6.1, with our own scripts for the search, the relaxations and the size correction", "known_error": "As it's run here, against 9 measured levels of interstitials (all in Si or Ge), this method was 0.23 eV off on average, or 20% of the gap (54% at worst), and mostly too high, where guessing mid-gap is 26% off. Any that it didn't find in the gap (2) count as at its edge. That missed our pass mark, since it lacked over a fifth of the levels. It gave no value for 1 more. The tests of the method as it's run here weren't blind: the calculation, and our rules for which values count, were refined after results on those cases had been seen, though nothing was fitted to them."}, "values": {"stable_charges": null, "transition_levels": null}}}, "explaining_quantities": {"about": "These are for the first supercell, and the charges that came out stable, except those whose energy is only an estimate. Each functional relaxes from the last one's structure, and stops once it's predicted to gain under 8 meV more (16 in r²SCAN, after its first step), so distances may be a few hundredths of an Å off its own minimum, or still the last one's. One k-point can split bonds that should be equal, by as much as 6% for a soft centre in a narrow gap, and so a splitting of that size doesn't show a real distortion. A guest's move off its site may be false too. Orbitals are Kohn–Sham ones at the supercell's one k-point, which misses the band edges, and count from that functional's own valence-band top with no correction for the cell's charge, so they aren't transition levels. The nearest atoms needn't all be bonded.", "host_band_edges_on_r²SCAN+rVV10's_structure_with_the_mean_potentials_aligned": {"r²SCAN+rVV10": {"valence_band_top_eV": 0.0, "conduction_band_bottom_eV": 1.07}, "HSE06": {"valence_band_top_eV": -0.29, "conduction_band_bottom_eV": 1.3}}, "r²SCAN+rVV10": {"moments_and_shares": "within VASP's atomic spheres", "by_charge": {"+3": {"is_settled": false, "nearest_atoms_Å": {"Se": [2.34, 2.35, 2.36], "Cd": [3.16]}, "largest_move_of_a_host_atom_Å": 0.39, "the_cell's_moment_μB": 0, "highest_filled_orbital": {"eV": -0.24, "percent_on_the_guest": 0}, "lowest_empty_orbital": {"eV": 1.67, "percent_on_the_guest": 28}}, "+1": {"is_settled": false, "nearest_atoms_Å": {"Se": [2.33, 2.36], "Cd": [2.49, 3.34]}, "largest_move_of_a_host_atom_Å": 1.3, "the_cell's_moment_μB": 0, "highest_filled_orbital": {"eV": 0.44, "percent_on_the_guest": 30}, "lowest_empty_orbital": {"eV": 1.94, "percent_on_the_guest": 16}}, "0": {"is_settled": false, "nearest_atoms_Å": {"Se": [2.21], "Cd": [2.51, 2.54, 2.89]}, "largest_move_of_a_host_atom_Å": 1.47, "the_cell's_moment_μB": 1, "moment_on_the_guest_μB": 0.25, "highest_filled_orbital": {"eV": 0.39, "percent_on_the_guest": 17}, "lowest_empty_orbital": {"eV": 1.21, "percent_on_the_guest": 34}}, "-1": {"is_settled": false, "nearest_atoms_Å": {"Se": [2.27], "Cd": [2.48, 2.49, 2.58]}, "largest_move_of_a_host_atom_Å": 1.72, "the_cell's_moment_μB": 0, "highest_filled_orbital": {"eV": 0.69, "percent_on_the_guest": 19}, "lowest_empty_orbital": {"eV": 2.21, "percent_on_the_guest": 2}}}}, "HSE06": {"moments_and_shares": "Hirshfeld's and Voronoi's, in our DFT code", "by_charge": {"+3": {"is_settled": false, "nearest_atoms_Å": {"Se": [2.31, 2.32, 2.33], "Cd": [3.15]}, "largest_move_of_a_host_atom_Å": 0.41, "the_cell's_moment_μB": 0, "highest_filled_orbital": {"eV": -0.25, "percent_on_the_guest": 2}, "lowest_empty_orbital": {"eV": 2.34, "percent_on_the_guest": 19}}, "+1": {"is_settled": false, "nearest_atoms_Å": {"Se": [2.32, 2.34], "Cd": [2.48, 3.34]}, "largest_move_of_a_host_atom_Å": 1.3, "the_cell's_moment_μB": 0, "highest_filled_orbital": {"eV": 0.44, "percent_on_the_guest": 34}, "lowest_empty_orbital": {"eV": 2.51, "percent_on_the_guest": 12}}, "0": {"is_settled": false, "nearest_atoms_Å": {"Se": [2.2], "Cd": [2.52, 2.54, 2.92]}, "largest_move_of_a_host_atom_Å": 1.46, "the_cell's_moment_μB": 1, "highest_filled_orbital": {"eV": 0.41, "percent_on_the_guest": 22}, "lowest_empty_orbital": {"eV": 1.79, "percent_on_the_guest": 41}}, "-1": {"is_settled": false, "nearest_atoms_Å": {"Se": [2.26], "Cd": [2.49, 2.49, 2.58]}, "largest_move_of_a_host_atom_Å": 1.74, "the_cell's_moment_μB": 0, "highest_filled_orbital": {"eV": 0.75, "percent_on_the_guest": 24}, "lowest_empty_orbital": {"eV": 2.74, "percent_on_the_guest": 1}}}}, "DD-RSH-CAM": {"moments_and_shares": "Hirshfeld's and Voronoi's, in our DFT code", "by_charge": {"+3": {"is_settled": false, "nearest_atoms_Å": {"Se": [2.3, 2.31, 2.32], "Cd": [3.15]}, "largest_move_of_a_host_atom_Å": 0.42, "the_cell's_moment_μB": 0, "highest_filled_orbital": {"eV": -0.26, "percent_on_the_guest": 2}, "lowest_empty_orbital": {"eV": 2.79, "percent_on_the_guest": 20}}, "+1": {"is_settled": false, "nearest_atoms_Å": {"Se": [2.31, 2.33], "Cd": [2.5, 3.33]}, "largest_move_of_a_host_atom_Å": 1.31, "the_cell's_moment_μB": 0, "highest_filled_orbital": {"eV": 0.52, "percent_on_the_guest": 35}, "lowest_empty_orbital": {"eV": 3.02, "percent_on_the_guest": 13}}, "0": {"is_settled": false, "nearest_atoms_Å": {"Se": [2.19], "Cd": [2.53, 2.56, 2.93]}, "largest_move_of_a_host_atom_Å": 1.45, "the_cell's_moment_μB": 1, "moment_on_the_guest_μB": 0.49, "highest_filled_orbital": {"eV": 0.5, "percent_on_the_guest": 24}, "lowest_empty_orbital": {"eV": 2.29, "percent_on_the_guest": 42}}, "-1": {"is_settled": false, "nearest_atoms_Å": {"Se": [2.26], "Cd": [2.5, 2.5, 2.59]}, "largest_move_of_a_host_atom_Å": 1.74, "the_cell's_moment_μB": 0, "highest_filled_orbital": {"eV": 0.84, "percent_on_the_guest": 26}, "lowest_empty_orbital": {"eV": 3.27, "percent_on_the_guest": 1}}}}}, "structure": {"host": {"relaxed_in": "r²SCAN+rVV10", "relaxed_by": "our DFT code", "cell": {"a": 4.316, "c": 7.043}, "sites": [["Cd", "2b", "1/3", "2/3", 0], ["Se", "2b", "1/3", "2/3", 0.3757]], "starting_structure": "a measured one from the Crystallography Open Database"}, "defect_in_r²SCAN+rVV10": {"supercell_vectors_Å": [[8.633, 0.0, -7.043], [-4.316, 7.476, -7.043], [4.316, 7.476, 7.043]], "the_16_nearest_atoms_from_the_guest_by_charge_Å": {"+3, not settled": [["Se", -1.85, -1.08, 0.93], ["Se", 1.87, -1.07, 0.93], ["Se", 0.0, 2.17, 0.92], ["Cd", 2.22, -1.29, -1.83], ["Cd", -0.05, 2.56, -1.85], ["Cd", -2.25, -1.35, -1.82], ["Cd", -2.4, 1.39, 2.03], ["Cd", 0.01, -2.79, 2.03], ["Cd", 2.42, 1.41, 2.02], ["Se", 2.14, 1.25, -2.52], ["Se", -2.19, 1.19, -2.53], ["Se", 0.0, -2.53, -2.52], ["Se", -4.42, 2.54, 0.95], ["Se", 0.01, -5.11, 0.96], ["Se", 2.16, 1.26, 4.57], ["Se", 4.44, 2.56, 0.95]], "+1, not settled": [["Se", 1.08, 0.57, 1.99], ["Se", -0.99, 1.75, -1.23], ["Cd", 2.02, -0.18, -1.45], ["Cd", -3.25, 0.45, -0.62], ["Cd", -0.82, -3.2, -0.62], ["Se", 1.48, -2.72, -1.81], ["Cd", -1.11, 1.72, 3.02], ["Cd", 1.18, -2.02, 2.86], ["Se", -3.11, 0.37, 2.01], ["Se", -3.0, -2.01, -1.51], ["Se", -0.92, -3.32, 2.02], ["Se", 3.69, 1.73, -1.61], ["Cd", -0.89, 1.65, -4.0], ["Cd", -0.91, 4.33, -0.45], ["Cd", -3.07, -2.1, 2.93], ["Cd", 3.44, 1.73, 2.89]], "0, not settled": [["Se", -0.93, -1.33, 1.5], ["Cd", -0.68, -0.57, -2.35], ["Cd", -0.43, 2.21, 1.18], ["Cd", 1.8, -1.84, 1.31], ["Se", 3.76, -0.45, 0.32], ["Se", -0.64, 1.95, -3.25], ["Se", 1.69, 3.46, 0.24], ["Se", 1.45, -1.82, -3.32], ["Cd", 3.47, -0.51, -2.29], ["Se", -2.73, 3.2, 0.33], ["Cd", 1.49, 3.24, -2.39], ["Cd", -3.45, -2.18, 1.34], ["Se", -0.67, 1.98, 3.78], ["Cd", 3.69, 2.05, 1.19], ["Cd", -0.73, -0.62, 4.33], ["Se", 1.57, -4.24, 0.25]], "-1, not settled": [["Se", -1.11, -1.43, 1.37], ["Cd", -0.83, -0.35, -2.32], ["Cd", -0.65, 2.21, 0.94], ["Cd", 1.88, -1.42, 1.06], ["Se", 1.46, 3.64, 0.14], ["Se", 3.95, -0.08, 0.19], ["Se", 1.29, -1.55, -3.44], ["Se", -0.78, 2.14, -3.34], ["Cd", 3.3, -0.26, -2.35], ["Cd", -0.91, -0.49, 3.99], ["Se", 1.55, -3.92, 0.12], ["Cd", -3.65, -1.82, 1.22], ["Se", -0.83, 2.15, 3.59], ["Se", 1.6, -1.5, 3.72], ["Cd", 3.56, 2.37, 1.07], ["Cd", 1.35, 3.46, -2.5]]}}}, "notes": {"on all the methods": ["Charges from +3 to −3 were calculated, in a supercell of 48 atoms whose images lie 11.1 Å apart. There, at one mean-value k-point, away from Γ, VASP relaxed 33 defect structures with PBEsol, and then, with r²SCAN+rVV10, the best at each charge that the defect held. A relaxation stops, often at its first step in the second functional, once it is predicted to gain under 4 meV more in the first or 8 meV in the second (16 after its first step), and that gain is counted. One that runs out of steps may have up to 50 meV left. The size correction (after Kumagai and Oba) uses a static permittivity of 9.4 to 10.0 by axis.", "Only its likeliest places were calculated, so a lower one may have been missed.", "A guest that takes a host atom's site, and leaves that atom between the others, can count as this defect too, but the search often misses such forms. The values aren't compared with those of the two as separate defects, which may cost less.", "Only the nearest neighbours are listed, so longer bonds may be left out.", "Every value leaves out spin–orbit coupling, which in r²SCAN+rVV10 narrows the host's gap by 0.12 eV (11%).", "The host was relaxed with its symmetry kept. On a coarser k-mesh that both codes took, VASP's gap with the supercell's PAW files differs from our DFT code's in HSE06 by −0.005 eV (−0.3%), and in DD-RSH-CAM by +0.011 eV (+0.5%).", "DD-RSH-CAM's share of exact exchange comes from the electronic permittivity in r²SCAN, and wasn't made self-consistent. Fitted to the screening in the random-phase approximation on r²SCAN's bands, its inverse range is 1.19 Å⁻¹.", "The search can miss a lower structure. In the quickest 59 settled defects of a random sample, twelve further random starting structures at each charge that they held lowered the least energy at some Fermi level by over 0.1 eV in 8, in r²SCAN's first supercell, and by up to 1.3 eV (26% of that gap). This record's search had no such random structures.", "These energies are the first supercell's alone, at one k-point. ", "To scale any error here, 0.1 eV is 6.3% of this crystal's gap in HSE06. The tests and other runs of ours that the methods' notes cite mostly used earlier builds of the programs."], "on r²SCAN+rVV10": ["The band edges are HSE06's, by our DFT code, 1.6 eV apart, with the top placed by VASP. Aligned by the mean electrostatic potential, HSE06's valence-band top lies 0.29 eV below r²SCAN+rVV10's, and its conduction-band bottom 0.22 eV above r²SCAN+rVV10's, whose gap is 1.07 eV with the supercell's settings. Unless it is said below, a deep level stays put while those edges move, so its depth changes by that edge's shift.", "The defect's levels aren't settled, since at a charge of −3 a rearrangement reached the far half of the cell. Started from the same rearrangement, the perfect supercell gains nothing that matters in PBEsol, so the rearrangement is the defect's own, and reaches too far for this cell.", "The study goes on without counting those runs of the defect, so none of the numbers below is settled. That leaves no calculated state at a charge of −3, though one there may be stable. It may lie far lower, so any formation energy below may be far too high, and any charge beyond those that were calculated is a guess. As the Fermi level rises through the gap, the defect's charge goes from +3 to +1, then 0, then −1. (+3/+1) lies 0.49 eV above the valence-band top and 1.09 eV below the conduction-band bottom. It takes more than one electron at once, but there the charge +2 lies 0.09 eV higher, so near that a negative U isn't shown. (+1/0) lies 1.00 eV above the valence-band top and 0.58 eV below the conduction-band bottom. (0/−1) lies 1.30 eV above the valence-band top and 0.28 eV below the conduction-band bottom.", "At a charge of −1, it has 1 Se at 2.27 Å and 3 Cd at 2.48 to 2.58 Å, and one Se atom has moved 1.7 Å away from it. At a charge of 0, with one unpaired electron and 72% of the atoms' spin on one P and one Se, it has 1 Se at 2.21 Å and 2 Cd at 2.51 to 2.54 Å, and one Se atom has moved 1.5 Å away from it. At a charge of +1, it has 2 Se at 2.35 Å and 1 Cd at 2.49 Å, and one Cd atom has moved 1.3 Å away from it. At a charge of +3, it has 3 Se at 2.35 Å.", "Formation energy, not settled: 2.54 eV with the Fermi level in mid-gap (0.76 eV at the valence-band top and 2.46 eV at the conduction-band bottom), under the conditions of growth that favour the defect most, with a chemical potential, counted from the element at 0 K, of 0.00 eV for P, in equilibrium with elemental P.", "At a charge of +3 the defect can capture an electron from the conduction-band bottom, which frees 1.00 eV. Its luminescence isn't settled, since its levels aren't, so these numbers are only for information. The atoms then move, by 20.6 amu^½ Å in mass-weighted distance, and give 0.77 eV to phonons, so the emission peaks at 0.23 eV. By the forces that set off that motion, the phonons' mean energy is 10 meV, and so the Huang–Rhys factor is 73. That makes the band 0.21 eV wide at half its height in the cold, and 0.47 eV at 300 K. The two states' parabolas cross 0.02 eV up, which is the classical barrier to capture without light. Any error in HSE06's gap passes into these energies. This capture is at the level (+3/+2), 0.58 eV above the valence-band top and 1.00 eV below the conduction-band bottom. That isn't among the levels above, since the state at a charge of +2 misses being stable by 0.09 eV where it comes nearest. In that state, with one unpaired electron and 44% of the atoms' spin on one P, it has 2 Se at 2.28 to 2.31 Å and 1 Cd at 2.66 Å, and one Cd atom has moved 1.2 Å away from it.", "At a charge of −3 at least one starting structure didn't settle, or moved atoms too far out for this cell, and is left out. The search stops at a charge of +3, though the defect may have more electrons to lose. So a level may be missing, and the formation energy too high where the Fermi level is low. No sure result came of the search for a distortion that traps an electron at a charge of +1, so a lower state at a charge of 0 may have been missed.", "These further numbers aren't settled. A state at a charge of −3 isn't counted, since a rearrangement reached the far half of the cell. If it is counted, then by r²SCAN+rVV10's own states, at +3, +2, +1, 0, −1 and −3, the uncounted state at a charge of −3 misses being stable by 2.30 eV. At a charge of 0 the search for a trapped electron found one that is bound by 0.04 eV, but its level reached the gap's other edge, where this method can't follow it. The distortion that traps the electron costs 0.88 eV, so that its light would peak at 0.66 eV.", "The chemical potentials rest on energies at 0 K in r²SCAN+rVV10, by our DFT code, of the elements, the host and any competing phases, each relaxed within its symmetry and searched for lower magnetic states in small cells. Those phases were picked from lists of known and predicted crystals by earlier calculations and learned potentials' estimates, so one may have been missed. Unmeasured cells that seem to be only the host with a little of the guest weren't counted."], "on HSE06": ["The defect's levels aren't settled, since at a charge of −3 a rearrangement reached the far half of the cell. Started from the same rearrangement, the perfect supercell gains nothing that matters in PBEsol, so the rearrangement is the defect's own, and reaches too far for this cell. The study goes on without counting those runs of the defect, so none of the numbers below is settled. That leaves no calculated state at a charge of −3, though one there may be stable. It may lie far lower, so any formation energy below may be far too high, and any charge beyond those that were calculated is a guess.", "Our DFT code then relaxed the perfect cell and eight of the defect's structures in HSE06, on the same lattice but without dispersion forces. The perfect cell's atoms hardly moved. The valence-band top and the gap of 1.58 eV are HSE06's by our DFT code for the crystal's own cell, whose atoms were relaxed likewise, but on a k-mesh and with its symmetry kept. That hardly changed the gap.", "At each structure's end our DFT code searched for a lower electronic state, with the net spin free. The atoms were held in that search, so it can miss a state that is lower only once they have moved. For the states that count it found none more than 0.03 eV lower.", "As the Fermi level rises through the gap, the defect's charge goes from +3 to +1, then 0, then −1. (+3/+1) lies 0.62 eV above the valence-band top and 0.97 eV below the conduction-band bottom. It takes more than one electron at once (negative U), and there the charge +2 lies 0.23 eV higher. (+1/0) lies 1.14 eV above the valence-band top and 0.45 eV below the conduction-band bottom. (0/−1) lies 1.38 eV above the valence-band top and 0.20 eV below the conduction-band bottom.", "Counting from the valence-band top, the study from r²SCAN+rVV10's energies, in the same gap, has (+3/+1) at 0.49 eV; (+1/0) at 1.00 eV; (0/−1) at 1.30 eV.", "At a charge of −1, it has 1 Se at 2.26 Å and 3 Cd at 2.49 to 2.58 Å, and one Se atom has moved 1.7 Å away from it. At a charge of 0, with one unpaired electron and 70% of the atoms' spin on one P and one Se, it has 1 Se at 2.20 Å and 2 Cd at 2.52 to 2.54 Å, and one Se atom has moved 1.5 Å away from it. At a charge of +1, it has 2 Se at 2.33 Å and 1 Cd at 2.48 Å, and one Cd atom has moved 1.3 Å away from it. At a charge of +3, it has 3 Se at 2.32 Å.", "The defect's own relaxation in HSE06 gained 0.02 eV at +3, 0.01 eV at +2, 0.01 eV at +1, 0.02 eV at 0 and 0.01 eV at −1.", "At a charge of +2 the defect can capture a hole from the valence-band top, which frees 0.85 eV. Its luminescence isn't settled, since in one parabola the forces would account for under half of the relaxation within the cell (as where a bond forms or breaks, or more rarely where one k-point sets the two states' unlike orientations apart in energy). The atoms then move, by 19.2 amu^½ Å in mass-weighted distance. Any error in HSE06's gap passes into these energies. This capture is at the level (+3/+2), 0.85 eV above the valence-band top and 0.74 eV below the conduction-band bottom. That isn't among the levels above, since the state at a charge of +2 misses being stable by 0.23 eV where it comes nearest. In that state, with one unpaired electron and 42% of the atoms' spin on one P, it has 2 Se at 2.27 to 2.30 Å and 1 Cd at 2.68 Å, and one Cd atom has moved 1.2 Å away from it.", "At a charge of −3 at least one starting structure didn't settle, or moved atoms too far out for this cell, and is left out. The search stops at a charge of +3, though the defect may have more electrons to lose. So a level may be missing where the Fermi level is low. No sure result came of the search for a distortion that traps an electron at a charge of +1, so a lower state at a charge of 0 may have been missed.", "These further numbers aren't settled. A state at a charge of −3 isn't counted, since a rearrangement reached the far half of the cell before the hybrid's own relaxation. If it is counted, then by HSE06's own states, at +3, +2, +1, 0, −1 and −3, the uncounted state at a charge of −3 misses being stable by 2.68 eV."], "on DD-RSH-CAM": ["The defect's levels aren't settled, since at a charge of −3 a rearrangement reached the far half of the cell. Started from the same rearrangement, the perfect supercell gains nothing that matters in PBEsol, so the rearrangement is the defect's own, and reaches too far for this cell. The study goes on without counting those runs of the defect, so none of the numbers below is settled. That leaves no calculated state at a charge of −3, though one there may be stable. It may lie far lower, so any formation energy below may be far too high, and any charge beyond those that were calculated is a guess.", "Our DFT code then relaxed the perfect cell and eight of the defect's structures in DD-RSH-CAM, on the same lattice but without dispersion forces. The perfect cell's atoms hardly moved. The valence-band top and the gap of 2.10 eV are DD-RSH-CAM's by our DFT code for the crystal's own cell, whose atoms were relaxed likewise, but on a k-mesh and with its symmetry kept. That hardly changed the gap. DD-RSH-CAM's share of exact exchange falls from 100% at short range to 16% at long range, which is the inverse of the crystal's electronic permittivity, and is half way between at 0.4 Å.", "At each structure's end our DFT code searched for a lower electronic state, with the net spin free. The atoms were held in that search, so it can miss a state that is lower only once they have moved. For the states that count it found none more than 0.03 eV lower.", "As the Fermi level rises through the gap, the defect's charge goes from +3 to +1, then 0, then −1. (+3/+1) lies 0.89 eV above the valence-band top and 1.21 eV below the conduction-band bottom. It takes more than one electron at once (negative U), and there the charge +2 lies 0.22 eV higher. (+1/0) lies 1.44 eV above the valence-band top and 0.66 eV below the conduction-band bottom. (0/−1) lies 1.69 eV above the valence-band top and 0.42 eV below the conduction-band bottom.", "Counting from the valence-band top, the study from r²SCAN+rVV10's energies, in HSE06's gap of 1.6 eV, has (+3/+1) at 0.49 eV; (+1/0) at 1.00 eV; (0/−1) at 1.30 eV. That puts (+3/+1) 1.09 eV, (+1/0) 0.58 eV and (0/−1) 0.28 eV below HSE06's conduction-band bottom.", "At a charge of −1, it has 1 Se at 2.26 Å and 3 Cd at 2.50 to 2.59 Å, and one Se atom has moved 1.7 Å away from it. At a charge of 0, with one unpaired electron and 71% of the atoms' spin on one P and one Se, it has 1 Se at 2.19 Å and 2 Cd at 2.53 to 2.56 Å, and one Se atom has moved 1.5 Å away from it. At a charge of +1, it has 2 Se at 2.32 Å and 1 Cd at 2.50 Å, and one Cd atom has moved 1.3 Å away from it. At a charge of +3, it has 3 Se at 2.31 Å.", "The defect's own relaxation in DD-RSH-CAM gained 0.03 eV at +3, 0.02 eV at +2, 0.01 eV at +1, 0.02 eV at 0 and 0.01 eV at −1.", "At a charge of +2 the defect can capture a hole from the valence-band top, which frees 1.11 eV. Its luminescence isn't settled, since in one parabola the forces would account for under half of the relaxation within the cell (as where a bond forms or breaks, or more rarely where one k-point sets the two states' unlike orientations apart in energy). The atoms then move, by 19.1 amu^½ Å in mass-weighted distance. Any error in DD-RSH-CAM's gap passes into these energies. This capture is at the level (+3/+2), 1.11 eV above the valence-band top and 0.99 eV below the conduction-band bottom. That isn't among the levels above, since the state at a charge of +2 misses being stable by 0.22 eV where it comes nearest. In that state, with one unpaired electron and 43% of the atoms' spin on one P, it has 2 Se at 2.26 to 2.29 Å and 1 Cd at 2.69 Å, and one Cd atom has moved 1.2 Å away from it.", "At a charge of −3 at least one starting structure didn't settle, or moved atoms too far out for this cell, and is left out. The search stops at a charge of +3, though the defect may have more electrons to lose. So a level may be missing where the Fermi level is low. No sure result came of the search for a distortion that traps an electron at a charge of +1, so a lower state at a charge of 0 may have been missed.", "These further numbers aren't settled. A state at a charge of −3 isn't counted, since a rearrangement reached the far half of the cell before the hybrid's own relaxation. If it is counted, then by DD-RSH-CAM's own states, at +3, +2, +1, 0, −1 and −3, the uncounted state at a charge of −3 misses being stable by 2.20 eV."]}, "run_times": ["HSE06 single point, with a search for lower states, in our DFT code, 2 runs (48 to 49 atoms): 96 to 189 s each on 8 vCPUs (AMD EPYC).", "HSE06 relaxation, with a search for lower states, in our DFT code, 10 runs (48 to 49 atoms): 92 to 1,695 s each on 8 vCPUs (AMD EPYC, Intel Xeon).", "HSE06 band edges of the host in our DFT code (4 atoms): 6 s on 16 vCPUs (AMD EPYC).", "HSE06 relaxation of the host's own cell in our DFT code (4 atoms): 55 s on 8 vCPUs (Intel Xeon).", "DD-RSH-CAM single point, with a search for lower states, in our DFT code, 2 runs (48 to 49 atoms): 119 to 236 s each on 8 vCPUs (AMD EPYC).", "DD-RSH-CAM relaxation, with a search for lower states, in our DFT code, 10 runs (48 to 49 atoms): 107 to 1,505 s each on 8 vCPUs (AMD EPYC, Intel Xeon).", "DD-RSH-CAM band edges of the host in our DFT code (4 atoms): 9 s on 16 vCPUs (AMD EPYC).", "DD-RSH-CAM relaxation of the host's own cell in our DFT code (4 atoms): 51 s on 8 vCPUs (Intel Xeon)."]}